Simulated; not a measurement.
{"formula": "Sr2Mg12Pd7", "space_group": "P-6", "property": "relaxed structure and formation energy", "method": {"name": "r²SCAN", "program": "dft", "known_error": "On alloys and other crystals with few anions or none in our tests, it missed measured formation enthalpies by 0.05 eV per atom and volumes by 1.5% on average. Its competing phases and elements may have used any of our builds. Put on one zero, their energies agreed within 0.13 meV per atom in nine of ten, but about one magnetic run in fifty ended in another state."}, "notes": ["A learned potential took the relaxation's first steps, and DFT finished it. No distortion of lower symmetry was looked for, except any that an order of spins or orbitals brings, so the crystal may be unstable against one.", "The hull is built from a list of measured and predicted phases of these elements, in the same method. Most of those were relaxed by a learned potential and then loosely by DFT, which in a few left the potential's cell as it was.", "In our tests the cohesive energies of 22 transition metals missed by 0.4 eV per atom on average, and a compound carries its elements' errors in proportion.", "The states at the Fermi level are averaged over about 0.1 eV.", "A label such as Sr1 counts that element's sites, in the structure's order.", "The formation energy is relative to fcc Sr (ferromagnetic in r²SCAN, unlike the real metal; the moments lower that metal by about 8 meV per Sr atom), hcp Mg and fcc Pd (ferromagnetic in r²SCAN, unlike the real metal; the moments lower that metal by about 10 meV per Pd atom).", "Our list of phases has no other structure of this formula, so none was compared."], "structure": {"cell": {"a": 10.858, "c": 4.209}, "sites": [["Sr", "1a", 0, 0, 0], ["Sr", "1d", "1/3", "2/3", 0.5], ["Mg", "3j", 0.1021, 0.3863, 0], ["Mg", "3j", 0.3908, 0.2099, 0], ["Mg", "3k", 0.0516, 0.7612, 0.5], ["Mg", "3k", 0.5451, 0.1187, 0.5], ["Pd", "1e", "2/3", "1/3", 0], ["Pd", "3j", 0.0652, 0.6133, 0], ["Pd", "3k", 0.2575, 0.0434, 0.5]], "relaxed_in": "r²SCAN", "before_relaxation": {"source": "a calculated one from the Alexandria database", "space_group": "P-6", "cell": {"a": 11.088, "c": 4.11}, "sites": [["Sr", "1a", 0, 0, 0], ["Sr", "1d", "1/3", "2/3", 0.5], ["Mg", "3j", 0.1008, 0.3875, 0], ["Mg", "3j", 0.3918, 0.2139, 0], ["Mg", "3k", 0.0529, 0.7639, 0.5], ["Mg", "3k", 0.5395, 0.1133, 0.5], ["Pd", "1e", "2/3", "1/3", 0], ["Pd", "3j", 0.0692, 0.6147, 0], ["Pd", "3k", 0.2539, 0.0434, 0.5]]}}, "values": {"formation_energy_eV_per_atom": -0.512, "energy_above_hull_meV_per_atom": 21, "cohesive_energy_eV_per_atom": 3.03, "band_gap_eV": 0.0, "states_at_fermi_level_per_eV_per_atom": 0.32, "unenhanced_sommerfeld_coefficient_mJ_per_K2_per_mol_of_atoms": 0.76, "density_g_per_cm3": 4.68, "volume_Å3_per_atom": 20.46, "magnetic_order": "none", "dimensions_of_bonding": 3, "is_polar": false, "nearest_neighbours_Å": {"Mg–Pd": 2.6, "Sr–Pd": 3.34}, "neighbours": {"Sr1": "6 Pd at 3.34 Å and 12 Mg (6 at 3.59, 3 at 3.68 and 3 at 3.76 Å)", "Sr2": "6 Pd at 3.40 Å and 9 Mg (6 at 3.52 and 3 at 3.68 Å)", "Mg1 and Mg3": "4 Pd at 2.69 to 2.80 Å, 5 Mg at 2.98 to 3.38 Å and 3 Sr at 3.52 to 3.76 Å", "Mg2": "4 Pd (1 at 2.60, 1 at 2.65 and 2 at 2.68 Å), 7 Mg at 2.98 to 3.19 Å and 1 Sr at 3.68 Å", "Mg4": "5 Pd (1 at 2.80, 2 at 2.91 and 2 at 2.92 Å) and 9 Mg at 3.14 to 3.51 Å", "Pd1": "9 Mg (3 at 2.60 and 6 at 2.92 Å) [tricapped trigonal prism]", "Pd2": "7 Mg at 2.65 to 2.91 Å and 2 Sr at 3.40 Å", "Pd3": "7 Mg at 2.68 to 2.80 Å and 2 Sr at 3.34 Å"}, "shortest_distances_of_other_pairs_Å": {"Pd–Pd": 3.85}, "lowest_mixture_of_other_formulas": [{"formula": "Mg2Pd", "space_group": "Fd-3m", "share_of_atoms": 0.429, "formation_energy_eV_per_atom": -0.528, "structure_is_from": "the Materials Project"}, {"formula": "SrMg2Pd", "space_group": "Cmcm", "share_of_atoms": 0.381, "formation_energy_eV_per_atom": -0.445, "structure_is_from": "the Materials Project"}, {"formula": "MgPd", "space_group": "Pm-3m", "share_of_atoms": 0.191, "formation_energy_eV_per_atom": -0.717, "structure_is_from": "the Materials Project"}], "energy_above_that_mixture_meV_per_atom": 21}, "notes_on_the_results": {"notes": ["The relaxed crystal is itself among the listed phases, one from Alexandria.", "No lower state came from starting with parallel spins."]}, "run_times": {"relaxation_and_ground_state": ["The learned potential PET-MAD, first guess at the structure, which DFT may not use (21 atoms): 10 s on 4 vCPUs (Intel Xeon).", "r²SCAN single point, 4 runs (21 atoms): from 28 s (144 k-points, light settings) to 79 s (144 k-points, spin-polarised, light settings) on 4 vCPUs (Intel Xeon 6975P-C), summing to 4.0 min.", "r²SCAN single point (21 atoms, 144 k-points, spin-polarised, light settings): 19 s on 16 vCPUs (Intel Xeon 6975P-C).", "r²SCAN relaxation (21 atoms, 144 k-points, 5 steps): 17 s on 16 vCPUs (AMD EPYC).", "r²SCAN single point with band energies (21 atoms, 160 k-points, bands at 72 k-points): 4 s on one H100 GPU.", "Together these used 26 vCPU-minutes and 4 s of an H100."]}}